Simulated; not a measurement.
{"formula": "La2O3", "space_group": "Ia-3", "property": "barrier to an ion's migration", "of": {"ion": "La", "charge": 3, "mechanism": "interstitial", "path": "the easiest that leads in all three directions"}, "method": {"name": "r²SCAN in a supercell, on paths from nudged elastic bands in the learned potential PET-OMat", "program": "The DFT code, with UPET 0.3.1 and ASE 3.30 for the paths", "known_error": "For insulators' own interstitials we have compared only four barriers with measurements, and plain r²SCAN was 0.2 to 0.4 eV too low for F in three fluorites, and 0.06 for Ag in AgBr; the highest of those barriers is about 1.0 eV."}, "notes": ["The barrier is the least energy, above the lowest form of one isolated interstitial, at which the hops that were found join into one network in three directions. The energy to make the interstitial, its binding to other defects, and zero-point motion are left out.", "Within one search, any second potential only recalculates the energies, with no atom moved, and its figures aren't given here.", "The search follows a limited number of forms and hops, and can miss a lower path.", "Fixed settings of the search for hops, unless a run says otherwise: BFGS relaxes the defect's forms to 0.015 eV/Å or for 150 steps, whichever comes first. A band starts with 5 to 9 images between its ends, and has springs of 1 eV/Å² and the improved tangent. FIRE moves it to 0.3 eV/Å or for 25 steps, and then, with its top image climbing and looser limits for the others, to 0.04 eV/Å or for 80 steps. A band that passes a resting place is split there. A top image that hasn't settled is then moved on its own, by BFGS. A hop is given up if its ends relax to other places, if over 0.12 eV/Å is left on its top image, or if an atom jumps over 2.2 Å between images. In a larger cell BFGS relaxes each form and saddle to 0.01 eV/Å or for 110 steps, with a saddle kept from moving along its band. Any band still running 120 minutes into the search is stopped, and so is any relaxation at 180 minutes.", "Fixed settings of DFT's correction of a hop: it takes up to 10 quasi-Newton steps, which start from the potential's force constants and move no atom over 0.2 Å. They end once the next is predicted to change the energy by under 0.02 eV, or 0.06 after the last that is allowed, and that change is added. A saddle whose first forces reach 0.15 eV/Å (rms) is also tested by a step off it, if any step is left.", "The remaining notes are on the crystal's structure and ground state.", "The gap in r²SCAN is typically 20 to 30% too narrow, by our tests."], "caution": "Some of these results are doubtful; see the notes after them.", "values": {"barrier_in_all_three_directions_eV": 1.23, "hops_calculated_in_DFT": [{"between": "form A and form C", "length_Å": 2.36, "saddle_above_the_lowest_form_eV": 1.23}], "neighbours_of_the_moving_ion": {"at_the_limiting_saddle": "3 O at 2.17 to 2.24 Å, 1 more O at 2.70 Å and 5 La at 3.07 to 3.50 Å", "nearest_other_atom_there": "O at 3.10 Å", "nearest_O_there_had_they_not_moved": "1.97 to 2.33 Å"}, "by_the_learned_potential_alone": {"barrier_in_all_three_directions_without_size_correction_eV": 1.23, "energies_along_the_limiting_hop_without_size_correction_eV": [0.0, 0.28, 0.89, 1.23, 0.99, 0.63, 0.51], "limiting_hop_bows_by_Å": 0.1}}, "structure": {"cell": {"a": 11.379}, "sites": [["La", "8a", 0, 0, 0], ["La", "24d", 0.2789, 0, 0.25], ["O", "48e", 0.102, 0.1393, 0.6285]], "relaxed_in": "r²SCAN", "starting_structure": "a calculated one from the Materials Project"}, "ground_state": {"method": "r²SCAN", "program": "dft", "energy_above_hull_meV_per_atom": 0, "magnetic_order": "none"}, "notes_on_the_results": {"notes": ["The supercell has 80 atoms and repeats every 11.4 Å, with the crystal's lattice held. The interstitial is made by adding La³⁺, against a uniform background charge, so no polaron goes with it. A real interstitial may take a lower charge than that. PET-MAD was tried first, but didn't reach the saddle of a hop that might decide the barrier.", "The potential's own values and the hops' lengths come from structures that the learned potential PET-OMat relaxed and DFT didn't. The potential was trained on PBE, and has no notion of charge.", "As the potential relaxes it in this supercell, without DFT, the interstitial can rest in several forms. Form A is at (0.12, 0.12, 0.12), with 6 O at 2.37 to 2.61 Å and 4 La at 3.04 Å. Form B, which is 0.35 eV higher, is at (0.25, 0.25, 0.25), with 6 O at 2.44 Å and 6 La at 3.14 Å. Form C, which is 0.52 eV higher, is at (0.01, 0.00, 0.25), with 4 O at 2.27 to 2.39 Å, 2 more O at 2.67 Å and 6 La at 2.94 to 3.37 Å.", "The barrier isn't corrected for the strain between the defect and its periodic copies, which is often worth 0.1 eV. The potential's correction, from a cell of 320 atoms (19.7 Å), wasn't applied, since its energies, on structures that it relaxed and DFT didn't, shift there against each other by up to 0.47 eV, which is more than strain would explain, so the cell's size may matter more than usual.", "On the potential's interstitial and saddle, r²SCAN found forces of 0.31 eV/Å (rms). Relaxing them in r²SCAN moved atoms by up to 0.13 Å. That took 3 steps for the interstitial and 4 steps for the saddle.", "The easiest path, which crosses the crystal along ⟨111⟩, or along a like direction in a separate row, takes 1.11 eV, by a calculation that rests partly on structures which only the potential relaxed."]}, "run_times": {"this_property": ["The learned potential PET-MAD, relaxations and nudged elastic bands for an interstitial's hops (81 atoms, at least 3 paths, minima and saddles relaxed again with 321 atoms): 7.8 min on 16 vCPUs (AMD EPYC).", "The learned potential PET-OMat, relaxations and nudged elastic bands for an interstitial's hops (81 atoms, at least 3 paths, minima and saddles relaxed again with 321 atoms): 2.7 min on 16 vCPUs (AMD EPYC).", "The learned potential PET-OMat, finite-difference Hessian to precondition DFT's steps, 2 runs (81 atoms): 44 to 60 s each on 4 vCPUs (AMD EPYC).", "r²SCAN single point, 10 runs (81 atoms, 1 k-point, charged cell): 28 to 43 s each on 4 vCPUs (AMD EPYC), summing to 5.8 min.", "Together these used 3.3 vCPU-hours."]}}